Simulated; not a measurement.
{"formula": "Ca2UHfN4", "space_group": "P2/m", "property": "electric field gradients and quadrupole couplings", "method": {"name": "r²SCAN", "program": "dft", "known_error": "In our tests on 74 crystals, none a known magnet or with a U, 83 quadrupole couplings lay typically 10% from the measured ones, but small ones can be far off, and in four salts with nearly degenerate d orbitals Fe's Mössbauer splittings were mostly 1.6 to 3 times too large."}, "notes": ["The gradients are for atoms at rest. Vzz is the tensor's principal value of largest size. A coupling is the size of eQVzz/h, for the isotope's tabulated quadrupole moment Q (Stone, IAEA, INDC(NDS)-0833, 2021). A site's number counts its element's sites in the structure's order.", "Spin–orbit coupling is left out, which can move the gradients at and beside U and Hf. In our tests it moved some heavy elements' by next to nothing, and Bi's in Bi₂Se₃ by over half.", "The gradients are those of the magnetic state, whose order, uneven filling of the orbitals or slight distortion can give a site a gradient or an asymmetry that the structure's symmetry forbids. Where it makes a site's atoms differ, the largest is given. An NQR line leaves out the hyperfine field of that order, which would split it.", "The remaining notes are on the crystal's structure and ground state.", "A partly filled 5f shell has several states in r²SCAN, and a calculation can end in one that is up to 0.1 eV per atom above the lowest, with another gap and another ranking of the magnetic orders. In our tests, r²SCAN's volumes for metals with moments on uranium ran from 4% too small to 7% too large. In our tests against measurement, r²SCAN bound U₂N₃ too strongly, by 0.12 to 0.15 eV per atom, though it had UN's formation energy right.", "DFT can miss strong correlation in the 5f bands of uranium, so the real states at the Fermi level may be quite different.", "r²SCAN can give a metal moments that are too large, or that the real one lacks, and can choose the wrong order."], "caution": "Some of these results are doubtful; see the notes after them.", "values": {"sites": {"Ca1": {"Vzz_1e21_V_per_m2": -1.54, "asymmetry": 0.12, "isotope": "43Ca", "quadrupole_coupling_size_MHz": 1.52, "highest_NQR_line_MHz": 0.325}, "Ca2": {"Vzz_1e21_V_per_m2": -2.14, "asymmetry": 0.23, "isotope": "43Ca", "quadrupole_coupling_size_MHz": 2.11, "highest_NQR_line_MHz": 0.451}, "U": {"Vzz_1e21_V_per_m2": null}, "Hf": {"Vzz_1e21_V_per_m2": -12.8, "asymmetry": 0.81, "isotope": "177Hf", "quadrupole_coupling_size_MHz": 1043, "highest_NQR_line_MHz": 208}, "N1": {"Vzz_1e21_V_per_m2": 0.97, "asymmetry": 0.82, "Vzz_axis": "at 25° to its shortest bond (to Hf)", "isotope": "14N", "quadrupole_coupling_size_MHz": 0.482, "highest_NQR_line_MHz": 0.46}, "N2": {"Vzz_1e21_V_per_m2": -1.34, "asymmetry": 0.05, "Vzz_axis": "towards a neighbouring U", "isotope": "14N", "quadrupole_coupling_size_MHz": 0.664, "highest_NQR_line_MHz": 0.506}}}, "structure": {"cell": {"a": 5.861, "b": 3.397, "c": 5.936, "beta": 108.62}, "sites": [["Ca", "1a", 0, 0, 0], ["Ca", "1e", 0.5, 0.5, 0], ["U", "1f", 0, 0.5, 0.5], ["Hf", "1g", 0.5, 0, 0.5], ["N", "2m", 0.2504, 0, 0.7159], ["N", "2n", 0.2659, 0.5, 0.2889]], "relaxed_in": "r²SCAN", "starting_structure": "a calculated one from the Alexandria database"}, "ground_state": {"method": "r²SCAN", "program": "dft", "energy_above_hull_meV_per_atom": 31, "magnetic_order": "ferromagnetic"}, "notes_on_the_results": {"notes": ["In 10²¹ V/m², Vzz comes out as +44.6 (asymmetry 0.28) at U. That isn't given as a value, since the f shell may be partly filled, and this calculation can't be relied on for which of its orbitals are filled.", "By Löwdin's projections, N1's p orbital along the axis of Vzz holds 1.38 electrons, and the two across it 1.38 each on average; N2's p orbital along the axis of Vzz holds 1.40 electrons, and the two across it 1.40 each on average. These counts move charge from anions to cations, so they compare only between sites with like neighbours, and to about 0.03 electron. In our tests an imbalance of under 0.2 electron followed the gradient poorly.", "At Ca1, Ca2 and Hf, a coarser mesh of k-points may change the gradient by up to a quarter, or by 0.04 × 10²¹ V/m² where it is small.", "Where the asymmetry is near 1, Vzz's sign and axis say little.", "The remaining notes are on the crystal's structure and ground state.", "The ground state's moments on uranium are the spins alone, without the orbital moments that spin–orbit coupling brings. The real moments on uranium, and their order, may be quite different, and in many such metals they vanish.", "Spin–orbit coupling takes the ground state's density of states at the Fermi level from 0.27 to 0.33 per eV per atom."]}, "run_times": {"this_property": ["r²SCAN single point with electric field gradients, 2 runs (8 atoms, spin-polarised): 69 s (1,760 k-points) and 89 s (3,456 k-points) on 16 vCPUs.", "r²SCAN single point (8 atoms, 840 k-points, spin-polarised): 27 s on 16 vCPUs (AMD EPYC).", "Together these used 49 vCPU-minutes."]}}